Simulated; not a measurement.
{"formula": "K4Ce3PuS8", "space_group": "R-3m", "property": "band gap", "method": {"name": "HSE06, without phonons or spin–orbit coupling", "program": "dft", "known_error": "We have no test on such magnets, and in our tests on four magnetic dioxides of actinides HSE06 missed the measured gap by 0.3 eV on average."}, "notes": ["Whether the gap is direct is left open, since the calculated cell is nearly 4 copies of a smaller one, whose bands it folds together.", "HSE06 with spin–orbit coupling isn't set up here for magnets.", "Spin–orbit coupling, which is left out, splits a partly filled f shell, and may change this gap markedly.", "The remaining notes are on the crystal's structure and ground state.", "r²SCAN leaves the 4f electron of trivalent Ce at the Fermi level, which can make an insulator a metal. A partly filled 4f shell has several states in r²SCAN, and a calculation can end in one that is up to 0.1 eV per atom above the lowest.", "A partly filled 5f shell has several states in r²SCAN, and a calculation can end in one that is up to 0.1 eV per atom above the lowest, with another gap and another ranking of the magnetic orders.", "r²SCAN puts the filled 5f levels of plutonium too high and the empty ones too low, so the real gap may be much wider than r²SCAN's.", "The ground state's two gaps alone don't show whether spin–orbit coupling has inverted the bands.", "r²SCAN+rVV10 can choose the wrong magnetic order, or give one to a crystal that really has none."], "caution": "The crystal's structure or ground state is in some doubt; see the notes after the results.", "values": {"band_gap_eV": 2.55, "gap_type": null, "least_direct_gap_eV": null, "band_gap_with_spin_orbit_eV": null}, "structure": {"cell": {"a": 8.391, "c": 21.728}, "sites": [["K", "3a", 0, 0, 0], ["K", "9e", 0.5, 0, 0], ["Ce", "9d", 0.5, 0, 0.5], ["Pu", "3b", 0, 0, 0.5], ["S", "6c", 0, 0, 0.2371], ["S", "18h", 0.164, 0.836, 0.5694]], "relaxed_in": "r²SCAN+rVV10", "starting_structure": "a calculated one from the Alexandria database"}, "ground_state": {"method": "r²SCAN+rVV10", "program": "dft", "energy_above_hull_meV_per_atom": 0, "band_gap_eV": 0.37, "band_gap_with_spin_orbit_eV": 0.5, "magnetic_order": "ferrimagnetic"}, "notes_on_the_results": {"notes": ["The remaining notes are on the crystal's structure and ground state.", "The ground state's moments on plutonium are the spins alone, without the orbital moments that spin–orbit coupling brings. The real moments on plutonium, and their order, may be quite different, or they may vanish.", "A distortion to a lower symmetry strains the crystal by up to 0.2%, which is averaged out in the structure that is given."]}, "run_times": {"this_property": ["HSE06 single point with band energies, 2 runs (16 atoms, 16 k-points, bands at 4 k-points, spin-polarised): 7.3 to 8.8 min each on 16 vCPUs (AMD EPYC).", "PBEsol+U single point, with its SCF unconverged (16 atoms, 9 k-points, spin-polarised): 15 min on 4 vCPUs (Intel Xeon).", "PBEsol+U single point, 2 runs (16 atoms, 9 k-points, spin-polarised): 44 s to 6.0 min each on 4 vCPUs (Intel Xeon).", "PBEsol+U search for the lowest filling of the orbitals (16 atoms, 9 k-points, spin-polarised, light settings): 2.1 min on 4 vCPUs (Intel Xeon).", "Together these used 5.9 vCPU-hours."]}}